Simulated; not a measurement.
{"material": "amorphous Ti₅₂Si₃₀La₁₈ oxide", "nominal_atomic_percent": {"La": 6.19, "O": 65.64, "Si": 10.31, "Ti": 17.87}, "how_its_cells_were_made": "The learned potential PET-MAD-S 1.6 cooled 6 melts of about 98 atoms (starting temperature 3700 to 4000 K) at 81 to 89 K/ps, with its pressure corrected to DFT's, to 45% of their starting temperature, and then to 300 K in a few ps. VASP, in r²SCAN+rVV10 without spin, then relaxed each glass's atoms and volume at 0 K. Springs kept the hot anions from pairing. So fast a quench leaves more disorder than a real glass has, and the composition may really crystallise or unmix.", "cell": "Number 6 of 6. One cell's values scatter about the glass's.", "atoms_in_the_cell": {"La": 6, "O": 63, "Si": 10, "Ti": 17}, "structure": {"method": "A learned potential's quench, last relaxed in r²SCAN+rVV10 by our DFT code.", "cubic_cell_side_angstrom": 10.844, "positions_angstrom": {"La": [[6.63, 5.16, 5.06], [8.44, 0.97, 0.98], [3.2, 5.48, 1.98], [10.1, 3.57, 6.69], [7.16, 8.6, 6.43], [7.73, 8.57, 2.89]], "O": [[9.49, 2.33, 2.41], [6.25, 10.69, 1.05], [1.06, 0.98, 8.2], [7.67, 0.32, 3.36], [5.65, 1.55, 4.58], [0.97, 2.98, 0.8], [1.89, 5.37, 4.22], [7.84, 4.51, 2.87], [1.33, 1.03, 2.34], [4.31, 3.94, 6.39], [6.84, 7.31, 4.44], [9.63, 6.99, 2.83], [10.65, 4.78, 2.72], [0.09, 10.28, 6.19], [4.35, 7.85, 8.46], [3.68, 3.43, 0.41], [8.31, 4.06, 8.22], [6.53, 2.27, 2.08], [3.11, 1.97, 5.13], [2.49, 3.31, 2.82], [2.78, 7.95, 10.65], [3.05, 4.41, 8.8], [0.21, 3.64, 9.2], [0.45, 2.83, 4.54], [4.28, 8.45, 5.87], [2.26, 9.49, 8.55], [6.69, 10.35, 8.52], [1.11, 5.86, 10.76], [2.52, 9.71, 3.48], [4.55, 5.69, 10.68], [9.98, 9.9, 8.58], [3.91, 1.11, 7.58], [5.41, 3.59, 9.17], [10.25, 1.01, 10.45], [1.0, 9.51, 1.25], [2.44, 1.26, 10.39], [7.56, 1.92, 9.7], [0.51, 7.85, 4.91], [4.26, 10.1, 9.83], [8.58, 5.9, 6.37], [4.03, 1.02, 2.08], [5.78, 6.52, 6.82], [5.45, 9.77, 3.52], [1.42, 7.12, 2.21], [6.73, 4.32, 0.55], [7.58, 6.71, 1.32], [4.15, 7.3, 3.09], [7.08, 5.83, 9.38], [8.3, 2.94, 5.21], [9.48, 1.38, 7.53], [10.74, 10.06, 3.56], [5.84, 8.14, 10.72], [8.2, 9.59, 10.6], [10.32, 5.88, 8.58], [1.7, 3.99, 6.58], [6.41, 2.09, 7.01], [5.3, 4.55, 2.91], [10.3, 8.01, 10.42], [8.39, 7.92, 8.5], [3.1, 6.22, 6.84], [8.95, 8.89, 5.0], [9.49, 4.92, 0.13], [7.73, 0.07, 6.2]], "Si": [[6.52, 3.87, 2.12], [3.42, 8.73, 9.42], [3.04, 4.64, 7.2], [10.51, 9.25, 4.98], [9.23, 8.85, 9.56], [10.79, 5.09, 9.97], [4.34, 7.24, 6.95], [10.59, 0.16, 7.6], [4.17, 4.26, 9.96], [1.24, 10.28, 2.66]], "Ti": [[5.65, 0.63, 2.75], [7.51, 1.02, 7.89], [1.07, 7.82, 0.48], [2.84, 0.37, 8.8], [9.06, 5.52, 1.88], [2.75, 2.06, 1.39], [0.53, 6.49, 3.64], [2.1, 3.45, 4.7], [7.51, 1.36, 4.91], [6.19, 9.82, 10.3], [0.68, 2.04, 10.05], [4.57, 2.07, 6.16], [7.16, 3.7, 9.6], [4.0, 8.74, 4.0], [8.57, 6.02, 8.13], [6.33, 6.38, 0.03], [0.22, 2.91, 2.58]]}}, "density": {"method": "The volume that VASP's r²SCAN+rVV10 gave after the learned potential's quench.", "known_error": "It was 4% from the measured density (root mean square) in 45 oxide glasses and dense films.", "g_per_cm3": 3.82}, "thermal_conductivity": {"method": "Calculated by the harmonic theory of Allen and Feldman, in r²SCAN+rVV10 without spin, by our plane-wave PAW DFT code. That relaxed the cell's atoms again at its volume, to 0.003 eV/Å, and found its force constants by perturbation theory, at 500 eV and Γ. They were interpolated to 4×4×4 wavevectors, with the long-ranged forces of the Born charges. A mode's diffusivity sums its couplings to the others by the heat flux, and we gave that sum's delta function a Gaussian's standard deviation of 1.3 meV, which is four spacings of the lower half of the modes. The modes have Bose–Einstein statistics, and the structure is frozen at every temperature. Anharmonicity, the long free paths of sound waves, any electrons' heat and a film's interfaces are left out.", "known_error": "It usually reads low, and it failed its check on films. For about 55 bulk oxide glasses at room temperature, it gave a median 0.8 of the measured value, and 0.65 to 1.1 for eight in ten. About a quarter of those were measured as diffusivities, which we multiplied by our own heat capacities. For 19 oxide and nitride films the median was 0.8 too, but that range was 0.5 to 1.6, and it predicted the changes between one laboratory's films no better than assuming none. In–Zn and In–Ga–Zn oxides read 0.45 to 0.75, and no oxide of Hf or Zr could be checked. Other temperatures are nearly unchecked, and the cold values can be much lower still, as Si₃N₄'s was at 100 K.", "at_300_k_w_per_m_k": 0.86, "along_x_y_and_z_at_300_k_w_per_m_k": [0.817, 0.854, 0.907], "by_temperature_w_per_m_k": {"100 K": 0.427, "150 K": 0.592, "200 K": 0.709, "250 K": 0.796, "300 K": 0.86, "400 K": 0.944, "500 K": 0.995, "600 K": 1.03}}, "dielectric_response": {"method": "Perturbation theory in r²SCAN+rVV10 by our DFT code, on a shifted 2×2×2 mesh, with the ions' part from the harmonic modes at Γ. One soft mode can dominate that part in a cell.", "known_error": "These weren't themselves checked against measurements. In 356 oxide cells both constants were a median 2% above those of a method in VASP, whose static constant erred by about 25% against measured oxides. That one was 1.6 to 1.8 times too high for five of nine films with much La or Zr, and only 0.4 to 0.6 of the four highest measured constants, those of Nb₂O₅, SrTa₂O₆, LaLuO₃ and a bismuth borate.", "electronic_dielectric_constant": 3.89, "static_dielectric_constant": 15.6, "mean_born_charges_e": {"La": 4.27, "O": -2.26, "Si": 3.71, "Ti": 4.7}}, "run_times": ["r²SCAN+rVV10 relaxation, perturbation theory with a field and Allen–Feldman sums in our DFT code (96 atoms): 498 s on 16 vCPUs (AMD EPYC)."]}